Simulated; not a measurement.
{"subject": "Diffusion of one Sn adatom on bare monoclinic ZrO₂(-111)", "series": ["Adatoms on bare monoclinic ZrO₂(-111), in which the adatom changes", "Sn adatoms on bare faces of compounds and semiconductors, in which the substrate changes"], "substrate": "The cell has Zr₃₆O₇₂ and one adatom, in 11.97 × 12.18 Å at 114°, and is 24.3 Å high. The slab was cut from the bulk crystal, with 3 trilayers, of which the lowest is held. Its back is bare. Its lattice constants are r²SCAN+rVV10's. The clean slab was relaxed in each semilocal method, also from one random shake, which found nothing lower by over 0.02 eV.", "method": {"r²SCAN+rVV10": "Plane-wave PAW in the DFT code, with a cutoff of 570 eV (the middle of a smooth one), 2 × 2 k-points centred on Γ, Gaussian smearing of 0.01 eV extrapolated to zero, and a dipole correction. Spin is collinear, with a free moment. Each site and saddle is converged to 0.03 eV/Å on DFT's own forces, and each saddle's DFT curvature along its path is negative or nearly zero, unless a doubt says otherwise. Forces had an SCF tolerance of 1e-6 eV an atom, which is looser than the default. Each energy had the default, and the program's search for lower electronic states.", "rev-vdW-DF2": "Converged in the same way in the same cell, with a cutoff of 510 eV. r²SCAN+rVV10's points didn't give its barriers, so it had a search of its own, from those paths.", "PBEsol": "Converged in the same way in the same cell, with a cutoff of 510 eV. r²SCAN+rVV10's points didn't give its barriers, so it had a search of its own, from those paths.", "HSE06+D3(BJ)": "Single points on r²SCAN+rVV10's structures, at 510 eV, with the search for lower electronic states. D3 has its published weights, under which its coefficients can jump along a path, so the barriers are HSE06's without it. Only each route's highest saddle was repeated.", "search": "The learned potential PET-MAD-S v1.6.0, corrected to this case's 214 r²SCAN+rVV10 points, proposed the structures. From 30 unlike places it found 12 sites and traced 33 paths between sites. Exchange with the surface's atoms isn't covered. Every energy here is DFT's, but which sites a saddle joins, and the stability of each point in other directions, rest on that corrected potential. One more round let routes stop at minima beneath the surface that lie above the lowest site, and gave no clearly lower route on the corrected potential.", "left_out": "The energies have no zero-point or thermal part, and no spin–orbit coupling. The cell is neutral, and the surface has no defects but those named."}, "known_errors": ["Against 87 measured barriers on flat faces, mostly of metals, r²SCAN+rVV10's median error is 26% (0.08 eV), more often too high than too low, which misses our mark of 20%. Between cases that share an adatom or a substrate and differ by over 0.1 eV, it has the right order in 169 of 186 pairs, with a mean error of 47% of the mean difference. The measurements have errors too, and those of different laboratories sometimes differ severalfold. Only 9 of them aren't on metals (Ge(001), Si(001), TiO2(110), graphene), and there the median error is 31% (0.09 eV), or 26% in PBEsol.", "Against 26 measured adsorption energies of metal atoms, nearly all on metals, r²SCAN+rVV10's median error is 26% (0.53 eV; always guessing the measured median gives 15%), and it binds too strongly in 21. That misses our mark of 10%.", "A harder search from other starts, begun on another potential, was made for 19 random cases of this sort (4 slower ones, on the less symmetric faces above all, had not ended, and may do worse). It changed 1 of 18 barriers by over 0.03 eV (+0.12 eV), and 3 more had a value in only one of the searches. Rearranged structures are only met by chance, and it met one over 0.1 eV below the usual search's lowest in 4 of those cases. In one its lowest site was 0.1 eV (3%) lower.", "Thicker or wider slabs of this sort weren't tried with an adatom."], "meanings": "An adsorption energy is from the clean slab and the free atom, and is negative where the atom binds. A barrier for hopping is the highest saddle on the lowest route that was found from the adatom's lowest site to a copy of it, less that site's energy. A structure counts as rearranged, and not as a site, if an atom of the slab has left its place, or if the adatom lies over 2 Å below where it would touch the slab from above (by covalent radii).", "doubts": ["Some of these results are doubtful; see the notes after them."], "energies_eV": {"barrier for hopping, in the easiest direction": {"r²SCAN+rVV10": 0.617, "rev-vdW-DF2": 0.573, "PBEsol": 0.667, "HSE06": 0.578}, "barrier for hopping, in any other direction": {"r²SCAN+rVV10": 0.822, "rev-vdW-DF2": 0.797, "PBEsol": 0.914, "HSE06": 0.744}, "adsorption energy": {"r²SCAN+rVV10": -2.058, "rev-vdW-DF2": -2.015, "PBEsol": -2.199, "HSE06+D3(BJ)": -2.071}}, "agreement_between_methods": ["The barrier for hopping spans 0.094 eV among these 4 methods, or 15% of their mean size.", "The adsorption energy spans 0.184 eV among these 4 methods, or 9% of their mean size.", "They agree on the sign of each energy that more than one of them gives."], "rates_per_second": {"about": "At 25, 100, 250 and 400 °C, for crossing one copy of that saddle from the site that its barrier counts from, by transition-state theory with no tunnelling or recrossing. Every method takes r²SCAN+rVV10's prefactors, which treat the adatom alone, on a held slab, as a quantum harmonic oscillator. The prefactors haven't been checked against measurements, and an error of 0.1 eV in a barrier changes a rate 49-fold at 25 °C and 5.6-fold at 400 °C.", "hopping, in the easiest direction": {"prefactor": "5.1e12, 5.0e12, 5.0e12, 5.0e12 (from vibrations of 3.1, 3.4 and 4.6 THz at the site, and 2.3 and 4.2 THz across the saddle)", "r²SCAN+rVV10": "1.9e2, 2.3e4, 5.7e6, 1.2e8", "rev-vdW-DF2": "1.0e3, 9.2e4, 1.5e7, 2.6e8", "PBEsol": "2.7e1, 4.9e3, 1.9e6, 5.1e7", "HSE06": "8.6e2, 7.9e4, 1.4e7, 2.3e8", "fastest_over_slowest": "39, 19, 8, 5.1"}, "hopping, in any other direction": {"prefactor": "7.1e12, 7.0e12, 7.0e12, 6.9e12 (from vibrations of 3.1, 3.4 and 4.6 THz at the site, and 2.0 and 3.4 THz across the saddle)", "r²SCAN+rVV10": "9.1e-2, 5.6e1, 8.4e4, 4.9e6", "rev-vdW-DF2": "2.4e-1, 1.2e2, 1.5e5, 7.5e6", "PBEsol": "2.5e-3, 3.2e0, 1.1e4, 1.0e6", "HSE06": "1.9e0, 6.3e2, 4.7e5, 1.9e7", "fastest_over_slowest": "7.5e2, 2.0e2, 43, 19"}}, "routes_in_r²SCAN+rVV10": {"barrier for hopping, in the easiest direction": "On the corrected potential the route has 6 moves, of 0.6, 1.7, 0.6, 1.7, 1.9 and 3.3 Å, and advances by (0.7, 7.4) Å.", "barrier for hopping, in any other direction": "On the corrected potential the route has 7 moves, of 0.6, 1.7, 3.2, 2.1, 1.1, 1.6 and 0.6 Å, and advances by (-6.3, -3.7) Å."}, "sites_and_saddles_in_r²SCAN+rVV10": {"lowest site": {"nearest_neighbours_A": "1 O at 2.19, 1 O at 2.28, 1 Zr at 3.03, 1 Zr at 3.07, 1 O at 3.16, 1 Zr at 3.26", "height_over_the_clean_slab's_outermost_atom_A": 0.87, "most_displaced_atom_of_the_slab": "O, by 0.27 Å", "adatom's_Bader_charge_e": 0.34, "adatom's_Hirshfeld_moment_muB": 0.0, "highest_filled_and_lowest_empty_level_at_the_sampled_k_points_from_the_vacuum_eV": {"r²SCAN+rVV10": [-4.3, -2.86], "HSE06+D3(BJ)": [-4.49, -2.54]}, "atoms_around_the_adatom_A": "Sn 0.00 0.00 0.00; O 0.05 2.03 -0.83; O -0.13 -0.20 -2.27; Zr -2.14 -0.80 -1.98; Zr 1.30 1.40 -2.40; O -0.78 -2.54 -1.70; Zr 1.15 -2.05 -2.26; O -2.70 1.33 -1.42; O 3.11 1.40 -1.36; O 2.35 -0.46 -3.01; Zr -1.46 3.13 -1.81"}, "saddle of the hop in the easiest direction": {"energy_over_the_lowest_site_eV": 0.617, "nearest_neighbours_A": "1 O at 2.20, 1 Zr at 3.01, 1 O at 3.01, 1 Zr at 3.23", "height_over_the_clean_slab's_outermost_atom_A": 1.21, "most_displaced_atom_of_the_slab": "O, by 0.18 Å", "adatom's_Bader_charge_e": 0.26, "adatom's_Hirshfeld_moment_muB": 0.01, "highest_filled_and_lowest_empty_level_at_the_sampled_k_points_from_the_vacuum_eV": {"r²SCAN+rVV10": [-4.58, -3.38], "HSE06+D3(BJ)": [-4.73, -3.14]}, "adatom's_rough_share_of_the_motion_along_the_path": 0.89, "atoms_around_the_adatom_A": "Sn 0.00 0.00 0.00; O -0.51 -0.53 -2.07; Zr 1.51 0.00 -2.61; O 0.24 1.80 -2.41; Zr -1.82 1.28 -2.34; O -0.32 -3.08 -1.20; O -2.99 -0.35 -1.72; Zr -1.88 -2.26 -2.13; O 3.41 -0.43 -1.83; O 1.83 -2.01 -3.14"}, "saddle of the hop in another direction": {"energy_over_the_lowest_site_eV": 0.822, "nearest_neighbours_A": "1 O at 2.42, 1 O at 2.74, 1 Zr at 2.99, 1 O at 3.16, 1 O at 3.28, 1 Zr at 3.30", "height_over_the_clean_slab's_outermost_atom_A": 1.18, "most_displaced_atom_of_the_slab": "O, by 0.35 Å", "adatom's_Bader_charge_e": 0.26, "adatom's_Hirshfeld_moment_muB": 0.05, "highest_filled_and_lowest_empty_level_at_the_sampled_k_points_from_the_vacuum_eV": {"r²SCAN+rVV10": [-4.31, -3.12], "HSE06+D3(BJ)": [-4.46, -2.88]}, "adatom's_rough_share_of_the_motion_along_the_path": 0.87, "atoms_around_the_adatom_A": "Sn 0.00 0.00 0.00; O 1.48 1.00 -1.64; O -1.97 -1.52 -1.16; Zr -0.46 1.46 -2.57; O 0.03 -0.59 -3.10; O 0.87 -2.69 -1.67; Zr 2.10 -1.10 -2.30; O -2.45 0.86 -2.43; Zr -0.99 -2.54 -2.64"}, "other site 1": {"energy_over_the_lowest_site_eV": 0.029, "nearest_neighbours_A": "1 O at 2.17, 1 O at 2.25, 1 Zr at 2.93, 1 Zr at 3.43", "height_over_the_clean_slab's_outermost_atom_A": 1.36, "most_displaced_atom_of_the_slab": "Zr, by 0.18 Å", "adatom's_Bader_charge_e": 0.38, "adatom's_Hirshfeld_moment_muB": 0.0, "highest_filled_and_lowest_empty_level_at_the_sampled_k_points_from_the_vacuum_eV": {"r²SCAN+rVV10": [-4.08, -2.92]}, "atoms_around_the_adatom_A": "Sn 0.00 0.00 0.00; O 1.57 0.66 -1.35; O -1.11 -0.31 -1.93; Zr 0.06 1.87 -2.26; Zr -0.53 -2.31 -2.48; O 1.50 -1.71 -2.61; Zr 2.72 -0.05 -2.85; O 1.05 0.95 -3.84; Zr -3.03 0.21 -2.79"}, "other site 2": {"energy_over_the_lowest_site_eV": 0.142, "nearest_neighbours_A": "1 O at 2.23, 1 O at 2.26, 1 Zr at 3.13, 1 O at 3.28, 1 Zr at 3.29", "height_over_the_clean_slab's_outermost_atom_A": 1.31, "most_displaced_atom_of_the_slab": "O, by 0.96 Å, with its neighbours 1 Zr at 2.05, 1 Zr at 2.15 Å", "adatom's_Bader_charge_e": 0.44, "adatom's_Hirshfeld_moment_muB": 0.0, "highest_filled_and_lowest_empty_level_at_the_sampled_k_points_from_the_vacuum_eV": {"r²SCAN+rVV10": [-3.98, -3.04]}, "atoms_around_the_adatom_A": "Sn 0.00 0.00 0.00; O -1.38 1.10 -1.36; O 1.45 1.13 -1.31; Zr -0.35 -2.01 -2.37; O 1.64 -1.22 -2.57; Zr 0.10 2.39 -2.26; Zr 2.77 0.49 -2.79; O -2.32 -1.19 -3.08; Zr -2.95 0.83 -2.65; O -1.64 -3.46 -1.70"}, "other site 3": {"energy_over_the_lowest_site_eV": 0.727, "nearest_neighbours_A": "1 O at 2.21, 1 Zr at 3.23, 1 O at 3.52, 1 Zr at 3.64", "height_over_the_clean_slab's_outermost_atom_A": 1.76, "most_displaced_atom_of_the_slab": "O, by 0.11 Å", "adatom's_Bader_charge_e": 0.14, "adatom's_Hirshfeld_moment_muB": 1.39, "cell's_moment_muB": 2.0, "highest_filled_and_lowest_empty_level_at_the_sampled_k_points_from_the_vacuum_eV": {"r²SCAN+rVV10": [-4.22, -3.15]}, "atoms_around_the_adatom_A": "Sn 0.00 0.00 0.00; O -0.36 -0.46 -2.13; Zr 0.93 1.18 -2.86; O 2.12 -0.64 -2.74; Zr 0.88 -2.36 -2.62; O -3.28 0.48 -1.77; Zr -2.22 -0.33 -3.23; O 0.33 3.23 -2.32; O -1.13 1.57 -3.67"}}, "in_the_other_searches": {"rev-vdW-DF2": {"lowest site": {"nearest_neighbours_A": "1 O at 2.23, 1 O at 2.32, 1 Zr at 3.05, 1 Zr at 3.10, 1 O at 3.13, 1 Zr at 3.26", "size_of_the_adatom's_moment_muB": 0.0}, "saddle of the easiest hop": {"nearest_neighbours_A": "1 O at 2.24, 1 O at 2.80, 1 Zr at 2.91, 1 O at 3.03, 1 Zr at 3.22, 1 O at 3.45, 1 Zr at 3.49", "size_of_the_adatom's_moment_muB": 0.0}}, "PBEsol": {"lowest site": {"nearest_neighbours_A": "1 O at 2.20, 1 O at 2.27, 1 Zr at 3.02, 1 Zr at 3.05, 1 O at 3.11, 1 Zr at 3.23", "size_of_the_adatom's_moment_muB": 0.0}, "saddle of the easiest hop": {"nearest_neighbours_A": "1 O at 2.06, 1 Zr at 2.94", "size_of_the_adatom's_moment_muB": 0.01}}}, "clean_surface": {"band_edges_on_a_Γ_centred_2x2_mesh_from_the_vacuum_eV": {"r²SCAN+rVV10": [-6.85, -2.73], "HSE06+D3(BJ)": [-7.54, -2.34]}, "the_same_at_the_k_points_of_the_adatom's_runs,_which_can_miss_the_edges": {"r²SCAN+rVV10": [-6.85, -2.73], "HSE06+D3(BJ)": [-7.54, -2.34]}}, "free_atom": {"moment_muB": {"r²SCAN+rVV10": 2.0, "rev-vdW-DF2": 2.0, "PBEsol": 2.0, "HSE06+D3(BJ)": 2.0}, "has_fractional_occupations_in": ["rev-vdW-DF2", "PBEsol"]}, "notes_on_the_results": {"doubts": ["The search in r²SCAN+rVV10 and rev-vdW-DF2 ended with a site or path that DFT hadn't converged and that might change a barrier.", "PBEsol converged on a lower saddle than the one given, which the search's last paths don't include, so it may have missed a lower route."]}, "run_times": ["r²SCAN+rVV10 relaxation of a clean slab (108 atoms): 218 s on 16 vCPUs (AMD EPYC).", "search for sites and paths on the learned potential PET-MAD-S v1.6.0 (109 atoms): 2,725 s on 16 vCPUs (AMD EPYC).", "r²SCAN+rVV10 single points that steer the search in the DFT code, 30 runs (109 atoms): 291 to 2,103 s each on 16 vCPUs (AMD EPYC, AMD EPYC 9755, Intel Xeon, Intel Xeon 6975P-C, Intel Xeon Platinum 8488C).", "search for sites and paths on the learned potential PET-MAD-S v1.6.0, corrected to the DFT points so far, 24 runs (109 atoms): 2,578 to 10,373 s each on 16 vCPUs (AMD EPYC, Intel Xeon).", "r²SCAN+rVV10 points that settle a minimum, and its search for lower states, in the DFT code (109 atoms): 2,417 s on 16 vCPUs (Intel Xeon).", "r²SCAN+rVV10 points that settle a saddle, and its search for lower states, in the DFT code, 4 runs (109 atoms): 785 to 2,985 s each on 16 vCPUs (AMD EPYC, Intel Xeon).", "r²SCAN+rVV10 single points that steer the search in the DFT code, 6 runs (109 atoms): 23 to 26 s each on one H100.", "r²SCAN+rVV10 points that settle a minimum, and its search for lower states, in the DFT code, 4 runs (109 atoms): 73 to 111 s each on one H100.", "r²SCAN+rVV10 points that settle a saddle, and its search for lower states, in the DFT code, 13 runs (109 atoms): 54 to 223 s each on one H100.", "r²SCAN+rVV10 single point of a clean slab, with the search for lower states, in the DFT code (108 atoms): 150 s on 16 vCPUs (AMD EPYC).", "r²SCAN+rVV10 states of a free atom in the DFT code (1 atoms): 113 s on 8 vCPUs (AMD EPYC).", "r²SCAN+rVV10 single point of a clean slab, for its band edges, in the DFT code (108 atoms): 8 s on one H200.", "r²SCAN+rVV10 single points for the adatom's vibrations in the DFT code, 3 runs (109 atoms): 24 to 33 s each on one H100.", "rev-vdW-DF2 relaxation of a clean slab, 2 runs (108 atoms): 67 to 206 s each on 16 vCPUs (AMD EPYC).", "rev-vdW-DF2 single point of a clean slab, with the search for lower states, in the DFT code (108 atoms): 173 s on 16 vCPUs (AMD EPYC).", "rev-vdW-DF2 states of a free atom in the DFT code (1 atoms): 86 s on 8 vCPUs (AMD EPYC).", "rev-vdW-DF2 points that settle a saddle, and its search for lower states, in the DFT code, 13 runs (109 atoms): 56 to 221 s each on one H100.", "rev-vdW-DF2 points that settle a minimum, and its search for lower states, in the DFT code, 4 runs (109 atoms): 32 to 76 s each on one H100.", "rev-vdW-DF2 single points that steer the search in the DFT code, 10 runs (109 atoms): 16 to 33 s each on one H100.", "PBEsol relaxation of a clean slab, 2 runs (108 atoms): 64 to 181 s each on 16 vCPUs (AMD EPYC).", "PBEsol single point of a clean slab, with the search for lower states, in the DFT code (108 atoms): 227 s on 16 vCPUs (Intel Xeon).", "PBEsol states of a free atom in the DFT code (1 atoms): 78 s on 8 vCPUs (AMD EPYC).", "PBEsol points that settle a saddle, and its search for lower states, in the DFT code, 12 runs (109 atoms): 48 to 221 s each on one H100.", "PBEsol points that settle a minimum, and its search for lower states, in the DFT code, 4 runs (109 atoms): 32 to 63 s each on one H100.", "PBEsol single points that steer the search in the DFT code, 20 runs (109 atoms): 14 to 35 s each on one H100.", "HSE06+D3(BJ) single point of a clean slab, with the search for lower states, in the DFT code (108 atoms): 49 s on one H200.", "HSE06+D3(BJ) states of a free atom in the DFT code (1 atoms): 126 s on 8 vCPUs (AMD EPYC).", "HSE06+D3(BJ) single point of a clean slab, for its band edges, in the DFT code (108 atoms): 12 s on one H200.", "HSE06+D3(BJ) single points, with the search for lower states, in the DFT code (109 atoms): 172 s on one H100."]}